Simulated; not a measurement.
{"material": "amorphous SiO₂/largely crystalline HfO₂ with an oxide layer of 50% Li and 50% Sn, at 3.6×10¹⁴ cations/cm²", "family": "thinner and thicker dipole layers between amorphous silica and largely crystalline hafnia", "design": {"dopant": "Sn", "codopant": "Li", "share": 50, "cations": 4}, "added_cations_1e14_per_cm2": {"Li": 1.81, "Sn": 1.81}, "method": "Learned potentials made this structure. NEP89 quenched the two films, and PET-MAD relaxed them, and then, with every mass set to 25 u, melted the middle of the stack at 5000 K, held it at 3200 K for 4.5 ps, cooled it to 1400 K in 9 ps and then to 100 K, and relaxed it. r²SCAN at 500 eV (PAW, Γ point, dipole correction) then relaxed it for up to 12 steps, towards 0.12 eV/Å. Atoms tagged 0 stayed where the potentials put them, and those tagged 2 moved as one body. The undoped stacks' and crystalline oxides' values were calculated beforehand in the DFT code, with the same PAW files. A threshold shift is the vacuum step of a blank, which is the same stack with a layer of HfO₂, less this stack's. The blank's layer has as many cations as this one. What HSE06 adds to the blank is taken from a blank with eight. No cell was tested for whether bonds still join the silica to the hafnia.", "check_against_measurements": "At this dose the method failed its check. With La, Al and Y, mean shifts from the blank were 0.165 V off, where predicting no shift gives 0.166, though the three came out in the measured order. From the stack with no layer, which wasn't the check's zero, they were 0.05 V off. The measured values were interpolated or scaled from other doses, and the other elements and quantities are unchecked at this one. No measured shift was compared for Li. No measured shift was compared for Sn.", "limits": "There is no silicon channel, gate metal or fixed charge, and the layer was put at the interface by hand. The potentials have no explicit long-range electrostatics. PET-MAD's energies favour large dipoles more than r²SCAN's do, so it probably exaggerates differences between layers. The slab's free faces can set its gap. The melt's height is fixed by an assumed volume for each oxide, which the added thickness mostly repeats.", "note": "This is one small glass. Its step scatters from glass to glass by 0.6 to 1.2 V, depending on the layer, so only the mean of many is a prediction. A state's shares are as the DFT code divides it among the atoms, and another division would give other shares.", "zero_of_the_shifts": "The blank only adds HfO₂ to HfO₂, which should shift nothing, yet its vacuum step lies 0.21 ± 0.05 V from that of the stack with no layer, for an unknown cause. So the zero of these shifts is unsure by about that much, and those from the blank were mostly more negative than the measured ones.", "threshold_shift_of_all_cells_V": {"mean": -0.306, "standard_error": 0.077, "cells": 124, "mean_from_the_stack_with_no_layer": -0.094}, "r2SCAN": {"vacuum_step_hafnia_less_silica_eV": -1.563, "slab_gap_eV": 2.544, "highest_filled_state_shares": {"O": 0.93, "Si": 0.04, "Hf": 0.01, "Li": 0.01, "Sn": 0.0}, "lowest_empty_state_shares": {"O": 0.57, "Si": 0.04, "Hf": 0.02, "Li": 0.0, "Sn": 0.37}, "threshold_shift_V": 0.9, "largest_force_left_eV_per_angstrom": 0.787, "dopants": {"Li": {"effective_coordination_number": 3.22, "oxygen_bond_angstrom": 1.914, "share_of_its_oxygens_on_Si": 0.57, "share_of_its_oxygens_on_Hf": 0.71}, "Sn": {"effective_coordination_number": 4.99, "oxygen_bond_angstrom": 2.054, "share_of_its_oxygens_on_Si": 0.8, "share_of_its_oxygens_on_Hf": 0.4}}, "Si_O_Si_bridges": 42, "oxygens_on_one_Si": 12, "O_O_bonds": 0}, "structure_from_the_learned_potentials": {"cell_angstrom": [10.5, 10.5, 27.0], "elements": "O O O O O O O O O Si O O Si Si O Si Si Si O O O O O O O Si O O O O O Si O O O O O O O O O O Si Si Si O Si O O O Si O O O Si Si O O Si Si Si O Si O Si Si O O Si O Si Si O Hf O O Hf Hf Hf O O Hf Hf O O O O Hf O O O O Hf Hf Hf Hf Hf O O O O Hf Hf O O O Hf O Hf O O O Hf Hf O O Hf O O Hf O Hf O O O Hf Hf O O O O O O Hf O O O O O O O O O O O Li Sn O O Sn O O Li", "tags": "011011101101010001010010001001110010000111001101111111010001000001001111211122121221111211221111112221122222122211212222221212211111221222121111111111111", "positions_angstrom": [[2.528, 2.356, 7.624], [2.661, 8.347, 10.784], [9.583, 10.048, 10.861], [9.384, 2.866, 5.351], [2.862, 5.438, 13.336], [8.076, 2.13, 12.633], [2.579, 3.007, 12.165], [5.701, 1.542, 8.009], [4.0, 1.984, 10.079], [2.444, 8.721, 9.213], [9.777, 0.232, 5.621], [0.831, 6.139, 11.413], [1.121, 2.605, 8.398], [2.648, 1.912, 10.979], [4.651, 5.591, 5.082], [5.046, 5.304, 8.236], [5.757, 1.38, 6.397], [10.181, 9.412, 9.494], [10.267, 6.33, 7.437], [5.357, 1.749, 12.702], [6.161, 8.542, 7.739], [0.676, 4.146, 8.242], [8.875, 4.614, 12.807], [8.3, 8.687, 6.07], [2.06, 7.514, 8.222], [2.782, 2.344, 6.006], [8.836, 0.147, 16.273], [6.246, 7.569, 5.296], [6.214, 5.723, 7.204], [10.084, 7.821, 9.771], [3.92, 9.204, 8.758], [9.955, 6.524, 10.702], [2.756, 3.814, 5.318], [6.211, 10.37, 5.922], [6.64, 2.136, 10.363], [10.495, 1.789, 7.557], [9.468, 9.701, 8.076], [2.093, 6.323, 5.912], [4.251, 1.66, 5.783], [7.046, 10.492, 11.749], [1.246, 9.81, 9.209], [5.958, 8.6, 10.377], [6.706, 8.83, 6.242], [8.045, 3.649, 5.938], [2.913, 9.4, 12.012], [1.0, 3.719, 14.228], [3.29, 5.213, 5.9], [10.343, 6.401, 14.212], [1.392, 2.188, 9.944], [4.81, 6.665, 9.107], [2.462, 3.84, 13.559], [5.43, 4.017, 9.109], [4.492, 9.407, 12.424], [3.553, 7.986, 18.004], [1.117, 7.121, 6.951], [6.684, 1.638, 11.91], [1.428, 1.684, 5.357], [7.371, 4.934, 5.11], [9.78, 4.975, 8.203], [8.18, 3.387, 13.649], [6.162, 5.963, 5.599], [6.855, 2.518, 5.961], [9.676, 9.382, 6.505], [8.59, 4.231, 7.378], [10.389, 1.69, 5.925], [5.219, 8.236, 8.982], [3.717, 4.89, 7.43], [0.492, 8.458, 6.26], [5.974, 9.22, 11.861], [9.337, 5.374, 9.733], [5.398, 2.409, 9.366], [8.873, 6.102, 13.469], [3.581, 9.069, 21.918], [7.188, 4.365, 16.194], [1.976, 7.998, 15.95], [1.761, 0.031, 16.219], [1.832, 2.669, 21.488], [1.833, 7.918, 21.486], [0.108, 4.221, 15.951], [7.084, 6.628, 21.855], [5.364, 8.214, 16.112], [3.581, 5.254, 20.388], [5.332, 7.917, 21.487], [1.912, 5.187, 16.334], [5.514, 3.074, 16.592], [7.023, 8.129, 18.15], [7.047, 5.575, 18.154], [0.086, 0.004, 20.387], [2.475, 0.409, 11.638], [6.728, 3.734, 14.28], [0.08, 3.819, 21.912], [5.331, 9.384, 20.099], [1.745, 1.322, 17.761], [5.186, 1.51, 17.746], [5.371, 6.851, 17.783], [1.788, 6.749, 17.701], [10.421, 9.229, 15.964], [0.243, 2.617, 17.188], [0.083, 6.63, 21.854], [3.583, 1.379, 21.861], [1.833, 4.133, 20.096], [7.05, 9.43, 16.675], [3.514, 9.288, 16.537], [8.834, 9.388, 20.095], [1.834, 1.406, 19.906], [8.835, 6.659, 19.9], [8.832, 2.667, 21.481], [0.083, 9.071, 21.912], [8.945, 1.49, 17.768], [7.079, 3.817, 21.908], [5.329, 1.405, 19.9], [7.083, 1.378, 21.852], [8.883, 6.829, 17.785], [3.804, 4.25, 16.497], [5.332, 6.656, 19.903], [8.992, 3.226, 15.054], [5.33, 2.668, 21.482], [8.832, 4.136, 20.093], [8.838, 1.408, 19.899], [0.082, 5.253, 20.386], [1.835, 6.655, 19.903], [7.082, 0.001, 20.386], [0.089, 0.254, 18.323], [3.582, 3.82, 21.914], [2.131, 8.658, 13.23], [7.081, 5.253, 20.386], [3.582, 0.002, 20.392], [0.129, 5.555, 18.283], [3.306, 2.64, 17.649], [3.542, 0.156, 18.207], [3.681, 5.478, 18.223], [7.826, 3.014, 17.527], [1.835, 9.382, 20.094], [8.834, 7.92, 21.483], [0.115, 8.017, 17.655], [3.582, 6.628, 21.858], [0.082, 1.378, 21.858], [5.33, 4.134, 20.092], [5.258, 0.172, 16.279], [7.083, 9.069, 21.912], [7.048, 0.393, 18.198], [8.613, 8.173, 16.186], [5.365, 5.58, 16.135], [8.998, 7.073, 12.015], [8.994, 5.382, 16.405], [5.212, 2.637, 14.223], [1.495, 6.791, 13.17], [3.546, 3.38, 14.678], [9.913, 9.318, 13.979], [8.726, 9.244, 12.462], [7.627, 6.295, 14.388], [6.91, 8.435, 12.93], [5.974, 6.939, 14.651]]}, "structure_after_r2SCAN": {"cell_angstrom": [10.5, 10.5, 27.0], "elements": "O O O O O O O O O Si O O Si Si O Si Si Si O O O O O O O Si O O O O O Si O O O O O O O O O O Si Si Si O Si O O O Si O O O Si Si O O Si Si Si O Si O Si Si O O Si O Si Si O Hf O O Hf Hf Hf O O Hf Hf O O O O Hf O O O O Hf Hf Hf Hf Hf O O O O Hf Hf O O O Hf O Hf O O O Hf Hf O O Hf O O Hf O Hf O O O Hf Hf O O O O O O Hf O O O O O O O O O O O Li Sn O O Sn O O Li", "tags": "011011101101010001010010001001110010000111001101111111010001000001001111211122121221111211221111112221122222122211212222221212211111221222121111111111111", "positions_angstrom": [[2.528, 2.356, 7.624], [2.469, 8.456, 10.86], [9.925, 10.157, 10.853], [9.384, 2.866, 5.351], [2.527, 5.583, 13.26], [8.268, 1.852, 12.353], [2.515, 3.278, 11.745], [5.701, 1.542, 8.009], [4.026, 1.923, 10.031], [2.482, 8.698, 9.245], [9.777, 0.232, 5.621], [0.725, 6.418, 11.522], [1.121, 2.605, 8.398], [2.64, 1.925, 10.876], [4.651, 5.591, 5.082], [5.046, 5.304, 8.236], [5.757, 1.38, 6.397], [10.298, 9.468, 9.432], [10.267, 6.33, 7.437], [5.662, 1.126, 12.564], [6.161, 8.542, 7.739], [0.676, 4.146, 8.242], [8.718, 4.475, 12.501], [8.3, 8.687, 6.07], [2.06, 7.514, 8.222], [2.782, 2.344, 6.006], [8.576, -0.02, 15.496], [6.246, 7.569, 5.296], [6.214, 5.723, 7.204], [10.037, 7.894, 9.727], [4.016, 9.132, 8.959], [9.92, 6.597, 10.661], [2.756, 3.814, 5.318], [6.211, 10.37, 5.922], [6.678, 2.287, 10.301], [10.495, 1.789, 7.557], [9.468, 9.701, 8.076], [2.093, 6.323, 5.912], [4.251, 1.66, 5.783], [7.292, 10.343, 11.025], [1.342, 9.829, 9.04], [6.168, 8.257, 10.426], [6.706, 8.83, 6.242], [8.045, 3.649, 5.938], [3.048, 9.473, 12.005], [0.729, 3.581, 13.769], [3.29, 5.213, 5.9], [10.038, 6.084, 14.043], [1.349, 2.039, 9.879], [4.781, 6.628, 9.107], [2.182, 3.975, 13.184], [5.399, 4.023, 9.103], [4.634, 9.305, 12.109], [3.244, 7.784, 17.108], [1.117, 7.121, 6.951], [6.888, 1.374, 11.624], [1.428, 1.684, 5.357], [7.371, 4.934, 5.11], [9.78, 4.975, 8.203], [8.11, 3.174, 13.27], [6.162, 5.963, 5.599], [6.855, 2.518, 5.961], [9.676, 9.382, 6.505], [8.59, 4.231, 7.378], [10.389, 1.69, 5.925], [5.321, 8.152, 9.047], [3.717, 4.89, 7.43], [0.492, 8.458, 6.26], [6.158, 9.292, 11.712], [9.371, 5.396, 9.723], [5.395, 2.427, 9.335], [8.616, 5.952, 13.201], [3.314, 8.813, 21.224], [6.832, 4.086, 15.687], [1.381, 7.668, 15.34], [1.544, -0.184, 15.593], [1.564, 2.412, 20.794], [1.565, 7.661, 20.792], [-0.174, 4.134, 15.49], [6.816, 6.372, 21.161], [5.098, 7.95, 15.33], [3.314, 4.997, 19.694], [5.065, 7.66, 20.793], [1.687, 4.95, 15.804], [5.183, 2.755, 15.847], [6.745, 7.88, 17.326], [6.711, 5.341, 17.543], [-0.182, -0.252, 19.693], [2.591, 0.512, 11.727], [6.582, 3.498, 13.705], [-0.188, 3.563, 21.218], [5.063, 9.128, 19.404], [1.538, 1.128, 17.117], [4.995, 1.212, 17.06], [5.071, 6.676, 17.091], [1.521, 6.493, 17.12], [10.243, 9.079, 15.755], [-0.02, 2.408, 16.67], [-0.185, 6.374, 21.16], [3.316, 1.123, 21.166], [1.565, 3.877, 19.402], [6.794, 9.172, 15.781], [3.294, 9.106, 15.612], [8.567, 9.132, 19.4], [1.567, 1.15, 19.212], [8.568, 6.402, 19.206], [8.564, 2.41, 20.787], [-0.184, 8.815, 21.218], [8.655, 1.31, 16.993], [6.812, 3.561, 21.214], [5.061, 1.149, 19.206], [6.816, 1.122, 21.157], [8.54, 6.647, 17.141], [3.53, 3.996, 15.957], [5.064, 6.4, 19.209], [8.749, 2.922, 14.753], [5.063, 2.411, 20.788], [8.564, 3.88, 19.399], [8.57, 1.152, 19.204], [-0.186, 4.996, 19.692], [1.567, 6.399, 19.209], [6.815, -0.255, 19.692], [-0.198, -0.046, 17.543], [3.315, 3.564, 21.22], [2.599, 8.774, 13.399], [6.814, 4.997, 19.692], [3.315, -0.254, 19.698], [-0.131, 5.24, 17.562], [3.074, 2.411, 17.117], [3.328, -0.085, 17.502], [3.399, 5.306, 17.614], [7.3, 2.673, 17.076], [1.568, 9.125, 19.4], [8.566, 7.664, 20.789], [-0.16, 7.789, 17.327], [3.314, 6.372, 21.164], [-0.185, 1.122, 21.164], [5.062, 3.878, 19.398], [4.946, -0.075, 15.519], [6.815, 8.813, 21.217], [6.782, 0.044, 17.436], [8.504, 8.004, 15.586], [5.064, 5.312, 15.554], [8.768, 7.044, 11.841], [8.583, 5.11, 15.907], [5.005, 2.391, 13.725], [1.219, 7.096, 13.37], [3.292, 3.262, 14.146], [10.333, 8.809, 13.569], [8.922, 9.214, 12.255], [7.233, 6.16, 13.92], [7.089, 8.935, 13.047], [5.443, 6.475, 14.056]]}, "run_times": ["melt and quench of 2 cells with the learned potential PET-MAD, 64 runs (153 atoms): 2,410 to 6,810 s each on 4 vCPUs (AMD EPYC, Intel Xeon).", "r²SCAN relaxation, 128 runs (153 atoms): 100 to 807 s each on 16 vCPUs (AMD EPYC, Intel Xeon).", "HSE06 single point, 4 runs (153 atoms): 536 to 932 s each on 16 vCPUs (AMD EPYC, Intel Xeon)."]}